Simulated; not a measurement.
{"formula": "Ca2ThSi8O20", "space_group": "I422", "property": "refractive index and optical absorption", "method": {"name": "r²SCAN by independent particles, moved to HSE06's gap, without excitons, local fields, phonons or spin–orbit coupling", "program": "dft", "known_error": "In our tests on 54 crystals with direct gaps over 1.2 eV, it missed the refractive index measured below the gap by 3% on average, while Abbe numbers were about a quarter too high, and absorption near the edge was often only half the measured."}, "notes": ["The onsets share the error of HSE06's gap. In our tests on 19 crystals other than halides to which it gave over 6 eV, HSE06 missed the measured gap, mostly an edge of absorption, by 0.65 eV on average, and was usually too narrow.", "The remaining notes are on the crystal's structure and ground state.", "The gap in r²SCAN is typically 20 to 30% too narrow, by our tests."], "values": {"refractive_index_at_long_wavelengths": 1.59, "electronic_permittivity": 2.53, "refractive_index_at_589_nm": 1.6, "birefringence_at_long_wavelengths": 0.004, "birefringence_at_589_nm": 0.005, "abbe_number": 73, "onset_of_direct_absorption_at_1_per_μm_eV": 7.34, "onset_above_band_gap_eV": 0.55, "onset_of_direct_absorption_at_10_per_μm_eV": 7.97, "direct_absorption_at_589_nm_per_μm": 0, "efficiency_of_an_ideal_solar_cell_0.5_μm_thick_by_direct_absorption_percent": 0.0}, "measured": ["Measured: refractive index 1.58 (ekanite, single crystal, at 589 nm, in the basal plane).", "Measured: refractive index 1.568 (ekanite, single crystal, at 589 nm, along c, natural crystalline, non-metamict).", "Measured: refractive index 1.58 (ekanite, single crystal, at 589 nm, in the basal plane, natural crystalline, non-metamict)."], "structure": {"cell": {"a": 7.478, "c": 15.041}, "sites": [["Ca", "4c", 0, 0.5, 0], ["Th", "2a", 0, 0, 0], ["Si", "16k", 0.1674, 0.2479, 0.6474], ["O", "8j", 0.2037, 0.7037, 0.25], ["O", "16k", 0.0485, 0.2463, 0.3733], ["O", "16k", 0.106, 0.2569, 0.9193]], "relaxed_in": "r²SCAN", "starting_structure": "a measured one from the Crystallography Open Database"}, "ground_state": {"method": "r²SCAN", "program": "dft", "energy_above_hull_meV_per_atom": 0, "magnetic_order": "none"}, "notes_on_the_results": {"notes": ["Every transition is moved up by 1.17 eV, which makes the least direct gap 6.79 eV, as in HSE06. That is also its band gap.", "The transition across r²SCAN's least direct gap, at Γ, is weak: its Kane energy 2|p|²/m is 0.10 eV, as a mean over polarisations (0.00 across c and 0.31 along c). The first transition at that point whose mean Kane energy is 1 eV or more lies 1.54 eV higher.", "Direct absorption that is under 1 per μm, but can still matter in a thick piece, begins at the least direct gap of 6.79 eV.", "Some polarisation reaches 1 per μm at 7.30 eV, and at 7.90 eV all of them do, a spread of 0.60 eV. By axis, it is first reached at 7.30 eV across c and 7.90 eV along c.", "Up to 14 eV, the mean ε₂, smoothed by 0.1 eV, has peaks of 3.0 at 10.8 eV and 2.9 at 12.3 eV."]}, "run_times": {"this_property": ["HSE06 single point with band energies (31 atoms, 16 k-points, bands at 2 k-points): 47 s on 16 vCPUs (AMD EPYC).", "r²SCAN single point with independent-particle optics, 2 runs (31 atoms, 36 k-points): 36 s (1 k-point for the optics, 85 empty bands) and 9.9 min (119 empty bands, k·p interpolation between the k-points) on 4 vCPUs (AMD EPYC).", "Together these used 54 vCPU-minutes."]}}